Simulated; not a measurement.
{"formula": "Ba2N2Te", "space_group": "C2/c", "property": "refractive index and optical absorption", "method": {"name": "r²SCAN+rVV10 by independent particles, moved to HSE06's gap, without excitons, local fields, phonons or spin–orbit coupling", "program": "dft", "known_error": "We have no test on magnets, and in our tests on 54 other crystals with direct gaps over 1.2 eV, it missed the refractive index measured below the gap by 3% on average."}, "notes": ["The onsets share the error of HSE06's gap. We have no test on such magnets, and in our tests on 44 magnetic insulators of 3d metals HSE06 missed the measured gap by 0.7 eV on average.", "The remaining notes are on the crystal's structure and ground state.", "r²SCAN+rVV10 can choose the wrong magnetic order, or give one to a crystal that really has none."], "caution": "The crystal's structure or ground state is in some doubt; see the notes after the results.", "values": {"refractive_index_at_long_wavelengths": 2.6, "electronic_permittivity": 6.83, "refractive_index_at_589_nm": 2.62, "refractive_index_at_589_nm_by_polarisation": {"at 24° from b": 3.12, "at 32° from c": 2.4, "at 16° from a": 2.35}, "birefringence_at_long_wavelengths": 0.585, "birefringence_at_589_nm": 0.767, "abbe_number": null, "onset_of_direct_absorption_at_1_per_μm_eV": 1.41, "onset_above_band_gap_eV": 0.08, "onset_of_direct_absorption_at_10_per_μm_eV": 1.62, "direct_absorption_at_589_nm_per_μm": 27, "efficiency_of_an_ideal_solar_cell_0.5_μm_thick_by_direct_absorption_percent": 30.7}, "structure": {"cell": {"a": 15.527, "b": 4.64, "c": 7.941, "beta": 101.88}, "sites": [["Ba", "8f", 0.1413, 0.2161, 0.1394], ["N", "8f", 0.2312, 0.3524, 0.5263], ["Te", "4e", 0, 0.7195, 0.25]], "relaxed_in": "r²SCAN+rVV10", "starting_structure": "a calculated one from the Alexandria database"}, "ground_state": {"method": "r²SCAN+rVV10", "program": "dft", "energy_above_hull_meV_per_atom": 78, "magnetic_order": "antiferromagnetic"}, "notes_on_the_results": {"notes": ["Every transition is moved up by 0.73 eV, which makes the least direct gap 1.40 eV, as in HSE06. The band gap in HSE06 is 1.33 eV, and without phonons nothing is absorbed between the two.", "The transition across r²SCAN+rVV10's least direct gap is weak: its Kane energy 2|p|²/m is 0.06 eV, as a mean over polarisations. No transition at that point up to 3.0 eV higher has a mean Kane energy of 1 eV.", "Some polarisation reaches 1 per μm at 1.40 eV, and at 1.67 eV all of them do, a spread of 0.27 eV. The first polarisation lies at 23° from c and the last at 6° from a, 89° apart.", "Up to 8 eV, the mean ε₂, smoothed by 0.1 eV, has peaks of 6.7 at 2.1 eV, 6.0 at 3.5 eV, 5.7 at 6.2 eV and 5.6 at 7.4 eV.", "Light of 589 nm lies above the direct gap, so the index there is the real part of a complex one, which we haven't tested and which can change fast with the wavelength. The mean index doesn't rise from 656 nm to 486, where it is 2.98 and 1.93, so it has no Abbe number.", "The mean indices, the absorption, its onsets and the efficiency are from n and k averaged over the three principal polarisations, whose permittivities are the eigenvalues of the complex tensor. The electronic permittivity is the mean of those eigenvalues in the static limit, and so needn't be the mean index squared. At 589 nm the three polarisations have indices of 2.25, 2.30 and 3.32, and coefficients 4πk/λ of 15, 9.2 and 56 per μm. The principal polarisations aren't all linear here, so their indices differ from those of linear ones, which give the birefringence. The onsets that are given for single polarisations are for linear ones, which needn't be these. Where the polarisations differ much, a real film or powder can be far from their mean, depending on its grains' size and orientation.", "Sunlight (AM1.5G) offers 35.3 mA/cm² above the band gap of 1.33 eV, of which a film 500 nm thick on a mirror, with no reflection at its front, absorbs 32.4 by direct transitions. With only the radiative loss of a perfect absorber with that gap, a film's efficiency would be 30.7%. That is as uncertain as the absorption near the edge.", "The shift exceeds the gap that it corrects, so the strength of the absorption near the edge is uncertain. Where that absorption is strong, the index is uncertain too, even at long wavelengths. In a magnet one shift for all transitions is crude, and those within an ion's own shell, which colour many such crystals, are missing. Its magnetic order, with its orbitals, has less symmetry than the given structure, and so adds to any difference between polarisations. Domains, or warmth, would average that part out. Local fields, which are strong in a molecule or a molecular ion, would lower the index most along its bonds, and can halve the birefringence. If p, d or f levels of Te form a band edge, spin–orbit coupling mixes them, which can brighten a weak or forbidden transition, though not one that parity forbids, and can shrink the spread between polarisations.", "The remaining notes are on the crystal's structure and ground state.", "In its magnetic order, a distortion shifts atoms by up to 0.01 Å, which is averaged out in the structure that is given.", "Where a spin is spread over several atoms, as here, the gap in r²SCAN+rVV10 was typically about half of HSE06's in our tests."]}, "run_times": {"this_property": ["HSE06 single point with band energies (20 atoms, 18 k-points, bands at 9 k-points, spin-polarised): 3.1 min on 32 vCPUs (AMD EPYC).", "r²SCAN+rVV10 single point with independent-particle optics (20 atoms, 64 k-points, 16-point k-mesh for the optics, 232 bands, k·p interpolation between the k-points, spin-polarised): 3.1 min on 16 vCPUs (AMD EPYC).", "r²SCAN+rVV10 single point with independent-particle optics (20 atoms, 64 k-points, 1 k-point for the optics, 71 empty bands, spin-polarised): 2.6 min on 16 vCPUs (Intel Xeon).", "Together these used 3.2 vCPU-hours."]}}